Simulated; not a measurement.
{"formula": "Ni3Mn2W(PO4)6", "space_group": "P1", "property": "electric field gradients and quadrupole couplings", "method": {"name": "r²SCAN+U (U = 2.4 eV on Ni, 1.7 eV on Mn and 3 eV on W)", "program": "our DFT code", "known_error": "In our tests on 74 crystals, none a known magnet or with a U, 83 quadrupole couplings lay typically 10% from the measured ones, but small ones can be far off, and in four salts with nearly degenerate d orbitals Fe's Mössbauer splittings were mostly 1.6 to 3 times too large."}, "notes": ["The gradients are for atoms at rest. Vzz is the tensor's principal value of largest size. A coupling is the size of eQVzz/h, for the isotope's tabulated quadrupole moment Q (Stone, IAEA, INDC(NDS)-0833, 2021). A site's number counts its element's sites in the structure's order.", "Spin–orbit coupling is left out, which can move the gradients at and beside W. In our tests it moved some heavy elements' by next to nothing, and Bi's in Bi₂Se₃ by over half.", "We haven't compared a gradient at W with measurement, so the known error doesn't cover it.", "The gradients are those of the magnetic state, whose order, uneven filling of the orbitals or slight distortion can give a site a gradient or an asymmetry that the structure's symmetry forbids. Where it makes a site's atoms differ, the largest is given. An NQR line leaves out the hyperfine field of that order, which would split it.", "The remaining notes are on the crystal's structure and ground state.", "In our tests on oxides, the gap in r²SCAN with a U missed measured ones by 0.5 eV on average, and was about as often too wide as too narrow.", "r²SCAN+U can choose the wrong magnetic order, or give one to a crystal that really has none.", "With a U, an order of the d orbitals can distort a crystal far more than it really does."], "caution": "Some of these results are doubtful; see the notes after them.", "values": {"sites": {"Ni1": {"Vzz_1e21_V_per_m2": -2.64, "asymmetry": 0.6, "isotope": "61Ni", "quadrupole_coupling_size_MHz": 10.3, "highest_NQR_line_MHz": 5.47}, "Ni2": {"Vzz_1e21_V_per_m2": 2.8, "asymmetry": 0.22, "isotope": "61Ni", "quadrupole_coupling_size_MHz": 11.0, "highest_NQR_line_MHz": 5.52}, "Ni3": {"Vzz_1e21_V_per_m2": -0.89, "asymmetry": 0.51, "isotope": "61Ni", "quadrupole_coupling_size_MHz": 3.48, "highest_NQR_line_MHz": 1.81}, "Mn1": {"Vzz_1e21_V_per_m2": -2.89, "asymmetry": 0.81, "Vzz_axis": "at 39° to its shortest bond (to O)", "isotope": "55Mn", "quadrupole_coupling_size_MHz": 23.1, "highest_NQR_line_MHz": 6.29}, "Mn2": {"Vzz_1e21_V_per_m2": -4.31, "asymmetry": 0.78, "Vzz_axis": "towards a neighbouring O", "isotope": "55Mn", "quadrupole_coupling_size_MHz": 34.4, "highest_NQR_line_MHz": 9.45}, "W": {"Vzz_1e21_V_per_m2": -10.1, "asymmetry": 0.87}, "P1": {"Vzz_1e21_V_per_m2": 5.05, "asymmetry": 0.74}, "P2": {"Vzz_1e21_V_per_m2": 5.37, "asymmetry": 0.48}, "P3": {"Vzz_1e21_V_per_m2": 5.32, "asymmetry": 0.75}, "P4": {"Vzz_1e21_V_per_m2": 6.31, "asymmetry": 0.46}, "P5": {"Vzz_1e21_V_per_m2": 5.22, "asymmetry": 0.74}, "P6": {"Vzz_1e21_V_per_m2": 6.22, "asymmetry": 0.4}, "O1": {"Vzz_1e21_V_per_m2": 9.49, "asymmetry": 0.22, "isotope": "17O", "quadrupole_coupling_size_MHz": 5.87, "highest_NQR_line_MHz": 1.74}, "O2": {"Vzz_1e21_V_per_m2": 9.69, "asymmetry": 0.55, "isotope": "17O", "quadrupole_coupling_size_MHz": 6.0, "highest_NQR_line_MHz": 1.71}, "O3": {"Vzz_1e21_V_per_m2": 10.5, "asymmetry": 0.74, "isotope": "17O", "quadrupole_coupling_size_MHz": 6.5, "highest_NQR_line_MHz": 1.8}, "O4": {"Vzz_1e21_V_per_m2": 9.65, "asymmetry": 0.75, "isotope": "17O", "quadrupole_coupling_size_MHz": 5.98, "highest_NQR_line_MHz": 1.65}, "O5": {"Vzz_1e21_V_per_m2": 9.83, "asymmetry": 0.2, "isotope": "17O", "quadrupole_coupling_size_MHz": 6.09, "highest_NQR_line_MHz": 1.81}, "O6": {"Vzz_1e21_V_per_m2": 9.37, "asymmetry": 0.52, "isotope": "17O", "quadrupole_coupling_size_MHz": 5.8, "highest_NQR_line_MHz": 1.66}, "O7": {"Vzz_1e21_V_per_m2": 9.62, "asymmetry": 0.85, "isotope": "17O", "quadrupole_coupling_size_MHz": 5.95, "highest_NQR_line_MHz": 1.61}, "O8": {"Vzz_1e21_V_per_m2": 9.96, "asymmetry": 0.17, "isotope": "17O", "quadrupole_coupling_size_MHz": 6.17, "highest_NQR_line_MHz": 1.84}, "O9": {"Vzz_1e21_V_per_m2": 9.23, "asymmetry": 0.12, "isotope": "17O", "quadrupole_coupling_size_MHz": 5.71, "highest_NQR_line_MHz": 1.71}, "O10": {"Vzz_1e21_V_per_m2": 9.12, "asymmetry": 0.35, "isotope": "17O", "quadrupole_coupling_size_MHz": 5.65, "highest_NQR_line_MHz": 1.65}, "O11": {"Vzz_1e21_V_per_m2": 9.16, "asymmetry": 0.99, "isotope": "17O", "quadrupole_coupling_size_MHz": 5.67, "highest_NQR_line_MHz": 1.5}, "O12": {"Vzz_1e21_V_per_m2": 10.3, "asymmetry": 0.18, "isotope": "17O", "quadrupole_coupling_size_MHz": 6.39, "highest_NQR_line_MHz": 1.9}, "O13": {"Vzz_1e21_V_per_m2": 8.96, "asymmetry": 0.12, "isotope": "17O", "quadrupole_coupling_size_MHz": 5.55, "highest_NQR_line_MHz": 1.66}, "O14": {"Vzz_1e21_V_per_m2": -10.1, "asymmetry": 0.83, "isotope": "17O", "quadrupole_coupling_size_MHz": 6.28, "highest_NQR_line_MHz": 1.71}, "O15": {"Vzz_1e21_V_per_m2": 9.52, "asymmetry": 0.53, "isotope": "17O", "quadrupole_coupling_size_MHz": 5.89, "highest_NQR_line_MHz": 1.69}, "O16": {"Vzz_1e21_V_per_m2": 9.9, "asymmetry": 0.31, "isotope": "17O", "quadrupole_coupling_size_MHz": 6.13, "highest_NQR_line_MHz": 1.81}, "O17": {"Vzz_1e21_V_per_m2": 9.33, "asymmetry": 0.07, "isotope": "17O", "quadrupole_coupling_size_MHz": 5.78, "highest_NQR_line_MHz": 1.73}, "O18": {"Vzz_1e21_V_per_m2": 9.14, "asymmetry": 0.79, "isotope": "17O", "quadrupole_coupling_size_MHz": 5.66, "highest_NQR_line_MHz": 1.55}, "O19": {"Vzz_1e21_V_per_m2": -9.99, "asymmetry": 0.89, "isotope": "17O", "quadrupole_coupling_size_MHz": 6.19, "highest_NQR_line_MHz": 1.67}, "O20": {"Vzz_1e21_V_per_m2": 9.62, "asymmetry": 0.13, "isotope": "17O", "quadrupole_coupling_size_MHz": 5.96, "highest_NQR_line_MHz": 1.78}, "O21": {"Vzz_1e21_V_per_m2": 10.3, "asymmetry": 0.29, "isotope": "17O", "quadrupole_coupling_size_MHz": 6.35, "highest_NQR_line_MHz": 1.87}, "O22": {"Vzz_1e21_V_per_m2": 10.4, "asymmetry": 0.82, "isotope": "17O", "quadrupole_coupling_size_MHz": 6.45, "highest_NQR_line_MHz": 1.76}, "O23": {"Vzz_1e21_V_per_m2": -10.3, "asymmetry": 0.54, "isotope": "17O", "quadrupole_coupling_size_MHz": 6.4, "highest_NQR_line_MHz": 1.83}, "O24": {"Vzz_1e21_V_per_m2": 9.52, "asymmetry": 0.3, "isotope": "17O", "quadrupole_coupling_size_MHz": 5.89, "highest_NQR_line_MHz": 1.74}}}, "structure": {"cell": {"a": 8.4, "b": 8.438, "c": 8.56, "alpha": 118.81, "beta": 91.17, "gamma": 118.85}, "sites": [["Ni", "1a", 0, 0, 0], ["Ni", "1a", 0.2219, 0.5798, 0.7877], ["Ni", "1a", 0.7209, 0.5786, 0.2893], ["Mn", "1a", 0.3571, 0.3052, 0.6644], ["Mn", "1a", 0.8566, 0.2879, 0.1409], ["W", "1a", 0.5055, 0.0022, 0.4991], ["P", "1a", 0.1081, 0.7882, 0.603], ["P", "1a", 0.3103, 0.4933, 0.1032], ["P", "1a", 0.41, 0.0798, 0.1753], ["P", "1a", 0.6184, 0.781, 0.6887], ["P", "1a", 0.8272, 0.4941, 0.8946], ["P", "1a", 0.9115, 0.0811, 0.387], ["O", "1a", 0.0701, 0.9277, 0.7645], ["O", "1a", 0.1026, 0.2571, 0.5456], ["O", "1a", 0.1123, 0.3433, 0.1059], ["O", "1a", 0.1743, 0.661, 0.627], ["O", "1a", 0.2533, 0.1137, 0.1603], ["O", "1a", 0.2738, 0.9592, 0.5673], ["O", "1a", 0.2966, 0.4645, 0.9121], ["O", "1a", 0.3706, 0.7332, 0.2645], ["O", "1a", 0.3732, 0.864, 0.0302], ["O", "1a", 0.4472, 0.1202, 0.3814], ["O", "1a", 0.455, 0.6113, 0.7099], ["O", "1a", 0.4635, 0.4676, 0.1523], ["O", "1a", 0.5361, 0.8823, 0.6209], ["O", "1a", 0.6129, 0.2586, 0.1971], ["O", "1a", 0.6181, 0.2934, 0.7326], ["O", "1a", 0.6846, 0.6708, 0.5378], ["O", "1a", 0.7436, 0.0933, 0.467], ["O", "1a", 0.7713, 0.9815, 0.8783], ["O", "1a", 0.8135, 0.4557, 0.0566], ["O", "1a", 0.8386, 0.6952, 0.9426], ["O", "1a", 0.8636, 0.8584, 0.3135], ["O", "1a", 0.8959, 0.1216, 0.2312], ["O", "1a", 0.9512, 0.6135, 0.4076], ["O", "1a", 0.9729, 0.4585, 0.8175]], "relaxed_in": "r²SCAN+U (U = 2.4 eV on Ni, 1.7 eV on Mn and 3 eV on W)", "starting_structure": "a calculated one from the Materials Project"}, "ground_state": {"method": "r²SCAN+U", "program": "our DFT code", "energy_above_hull_meV_per_atom": 110, "magnetic_order": "ferromagnetic"}, "notes_on_the_results": {"notes": ["By Löwdin's projections, Mn1's d orbitals hold 5.17 electrons, and dxy + dx²−y² − (dxz + dyz)/2 − dz² is −0.02, with z along the axis of Vzz; Mn2's d orbitals hold 4.94 electrons, and dxy + dx²−y² − (dxz + dyz)/2 − dz² is −0.25, with z along the axis of Vzz. These counts move charge from anions to cations, so they compare only between sites with like neighbours, and to about 0.03 electron. A positive imbalance makes Vzz more positive, but uneven p orbitals, which aren't counted, often outweigh it.", "The gradient at Ni1, Ni2 and Ni3 is less sure than the known error says. In our repeats of gradients over 0.3 × 10²¹ V/m² that passed our other checks, our DFT code's and VASP's sizes differed by over a quarter at 17 of 48 sites of Ni and 12 of 44 of Ir, against 4% of all others.", "Where the asymmetry is near 1, Vzz's sign and axis say little.", "The remaining notes are on the crystal's structure and ground state.", "The crystal's relaxation began in space group R3 with 36 atoms in the primitive cell, and didn't keep that symmetry.", "The electrons with a U may settle in several states, and this is the lowest that a search found in this cell.", "The ground state's band edges weren't searched for again with spin–orbit coupling, so its gap with that may be too wide."]}, "run_times": {"this_property": ["Our DFT code, r²SCAN+U single point with electric field gradients (72 atoms, 108 k-points, spin-polarised): 18 min on 32 vCPUs (AMD EPYC).", "Our DFT code, r²SCAN+U single point (72 atoms, 108 k-points, spin-polarised): 21 min on 32 vCPUs (AMD EPYC).", "Together these used 20 vCPU-hours."]}}